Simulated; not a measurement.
{"material": "amorphous Hf₄₀Sc₃₆Zr₂₄ oxide", "family": "amorphous high-κ oxides", "design": {"base": "Zr", "second": "Hf", "second_percent": 40, "third": "Sc", "third_percent": 36, "fourth": null, "fourth_percent": 0, "nitrogen": 0}, "nominal_atomic_percent": {"Hf": 14.18, "O": 64.54, "Sc": 12.77, "Zr": 8.51}, "method": "One cell of this glass, which learned potentials quenched from the melt and DFT then relaxed. One cell's values scatter about the glass's. Springs kept the hot anions from pairing. So fast a quench leaves more disorder than a real glass has, and the composition may really crystallise or unmix. VASP then calculated the cells in r²SCAN+rVV10 at one k-point, without spin. A cell counts as relaxed if no force is over 0.15 eV/Å. A learned potential proposes how the ions follow a strain or a field, and directions in which it slides are pinned. That can leave one cell's modulus a fifth too high. The moduli are Voigt's averages, an upper bound. Neighbours are counted within 1.32 times the cation's usual distance to its three nearest anions, and their means are over the cations. The mean bond length averages each kind of bond's median. The formation energy is from the elements' crystals and molecules, whose runs had their own cutoff and k-meshes, with no correction. The electrons' responses are plain r²SCAN's. The spectrum is of independent electrons on a finer mesh, with the empty bands raised by HSE06's shift. Tauc's line is fitted where α is 30,000 to 200,000 per cm, and no gap is given where it ends well below the cells' lowest transitions. The index is at 633 nm, from ε∞ in a finite field, with that spectrum's dispersion.", "check_against_measurements": {"summary": "Against measurements on dense films and bulk glasses of oxides and oxynitrides, this method's mean error, and its root-mean-square error in a change, were: density 1% low and 5% (45 cases); Young's modulus 18% low and 21% (29 cases); index 1% high and 3% (34 cases); dielectric constant κ 3% low and 37% (76 cases); Tauc gap 13% low and 23% (31 cases, and 1 with no value). Over amorphous materials of all sorts, they were 1% high and 2% for 50 bond lengths, and 1% high and 13% for 53 coordination numbers. No formation energy or thermal conductivity was compared.", "properties": {"density": {"bar": "met", "least_change_taken_as_resolved": "12%"}, "Young's modulus": {"bar": "missed, with an error in a change of 21% (23% among films), against a bar of 11% and 64% for predicting no change", "least_change_taken_as_resolved": "26%"}, "refractive index": {"bar": "missed, with an error in a change of 4.1% among films, against a bar of 3.5% and 19% for predicting no change", "least_change_taken_as_resolved": "7%"}, "dielectric constant κ": {"bar": "missed, with an error in a change of 37% (45% among films), against a bar of 15% and 90% for predicting no change", "least_change_taken_as_resolved": "57%"}, "Tauc gap": {"bar": "missed, with an error in a change of 23%, against a bar of 9% and 39% for predicting no change", "least_change_taken_as_resolved": "26%"}, "mean bond length": {"bar": "missed, with an error in a change of 2.7% among films, against a bar of 2% and 22% for predicting no change", "least_change_taken_as_resolved": "4%"}, "mean coordination number": {"bar": "missed, with an error in a change of 13% (15% among films), against a bar of 10% and 69% for predicting no change", "least_change_taken_as_resolved": "17%"}}}, "atoms_in_the_cell": {"Hf": 14, "O": 64, "Sc": 12, "Zr": 9}, "density_g_per_cm3": 6.556, "youngs_modulus_gpa": 113.109, "mean_coordination": 6.086, "mean_bond_length_angstrom": 2.107, "formation_energy_ev_per_atom": -3.729, "bulk_modulus_gpa": 135.922, "shear_modulus_gpa": 41.544, "failures": [], "structure_from_the_learned_potential": {"cubic_cell_side_angstrom": 10.742, "positions_angstrom": {"Hf": [[10.381, 2.287, 5.554], [7.88, 1.03, 2.72], [6.604, 1.373, 10.033], [8.551, 4.059, 9.221], [4.682, 7.114, 1.989], [0.263, 0.027, 3.215], [2.657, 0.021, 6.014], [0.504, 8.228, 5.976], [5.597, 9.682, 4.089], [10.041, 9.504, 0.47], [4.876, 2.503, 4.334], [0.782, 6.624, 9.325], [8.134, 7.602, 3.474], [6.151, 6.371, 8.509]], "O": [[7.939, 5.988, 4.764], [9.32, 1.209, 6.858], [5.627, 2.913, 0.068], [0.101, 6.738, 7.326], [10.065, 9.452, 7.352], [0.363, 8.94, 2.159], [6.176, 0.966, 3.927], [2.997, 4.32, 6.75], [3.086, 3.448, 4.258], [5.688, 3.688, 5.727], [3.497, 10.456, 4.041], [5.819, 6.417, 6.553], [4.241, 1.418, 6.065], [6.978, 6.213, 1.89], [1.661, 0.733, 1.998], [7.62, 9.664, 3.879], [9.374, 3.778, 4.644], [6.834, 0.425, 1.098], [0.472, 10.525, 9.928], [5.605, 4.15, 3.245], [10.425, 4.714, 8.968], [4.882, 7.971, 0.192], [3.299, 10.657, 10.729], [2.104, 4.976, 9.342], [9.552, 6.407, 2.526], [7.18, 5.241, 10.034], [7.382, 9.712, 7.111], [7.847, 2.965, 2.289], [0.738, 5.996, 0.551], [3.367, 10.502, 8.042], [4.598, 5.31, 0.991], [5.092, 9.391, 2.14], [2.845, 7.404, 2.299], [8.159, 6.601, 7.695], [3.836, 6.212, 4.818], [7.182, 7.783, 9.763], [3.238, 2.594, 8.848], [4.013, 1.954, 2.42], [0.786, 10.096, 5.064], [9.392, 8.273, 5.0], [2.028, 8.076, 9.528], [8.567, 10.154, 9.782], [5.737, 10.274, 9.516], [9.33, 0.9, 4.258], [1.014, 1.777, 4.199], [9.188, 4.563, 0.524], [0.557, 2.348, 9.409], [4.933, 9.447, 5.947], [0.975, 6.796, 4.658], [2.422, 8.68, 6.411], [5.017, 4.733, 8.68], [8.446, 2.123, 9.663], [1.188, 4.763, 3.144], [0.021, 2.952, 1.817], [9.873, 7.738, 9.992], [8.276, 8.491, 1.42], [1.395, 1.508, 6.969], [8.391, 4.017, 7.243], [0.441, 4.151, 6.249], [4.676, 7.784, 8.258], [2.373, 3.355, 0.718], [9.528, 0.264, 1.76], [5.929, 7.592, 3.788], [6.053, 1.769, 8.13]], "Sc": [[5.919, 5.5, 4.829], [8.817, 10.202, 5.766], [8.47, 6.571, 0.507], [0.941, 6.85, 2.476], [2.171, 0.92, 9.356], [6.605, 9.213, 0.37], [3.837, 4.128, 10.24], [5.528, 10.702, 7.489], [4.201, 7.613, 6.292], [9.553, 4.281, 2.719], [4.7, 3.178, 7.392], [9.853, 0.77, 8.762]], "Zr": [[9.263, 5.396, 6.221], [6.383, 4.294, 1.434], [3.565, 0.115, 1.994], [3.745, 8.973, 9.575], [1.983, 2.836, 2.645], [1.545, 3.564, 7.907], [2.187, 5.111, 5.001], [0.516, 3.965, 0.133], [8.547, 8.507, 8.351]]}}, "structure_relaxed_by_dft": {"cubic_cell_side_angstrom": 10.735, "positions_angstrom": {"Hf": [[10.386, 2.268, 5.557], [7.873, 1.02, 2.729], [6.607, 1.361, 10.025], [8.523, 4.077, 9.212], [4.692, 7.1, 1.993], [0.261, 0.02, 3.213], [2.672, 0.012, 6.0], [0.509, 8.224, 5.972], [5.59, 9.677, 4.073], [10.035, 9.503, 0.474], [4.879, 2.514, 4.323], [0.765, 6.608, 9.315], [8.13, 7.607, 3.463], [6.137, 6.388, 8.515]], "O": [[7.947, 5.999, 4.763], [9.327, 1.187, 6.865], [5.637, 2.906, 0.065], [0.114, 6.714, 7.313], [10.045, 9.402, 7.33], [0.368, 8.93, 2.145], [6.165, 0.962, 3.924], [3.001, 4.34, 6.753], [3.081, 3.433, 4.261], [5.699, 3.685, 5.726], [3.495, 10.43, 4.027], [5.817, 6.411, 6.557], [4.229, 1.435, 6.05], [6.966, 6.229, 1.897], [1.659, 0.721, 1.99], [7.613, 9.67, 3.864], [9.383, 3.779, 4.647], [6.83, 0.429, 1.105], [0.473, 10.513, 9.911], [5.598, 4.161, 3.241], [10.401, 4.711, 8.972], [4.881, 7.937, 0.181], [3.295, 10.648, 10.714], [2.099, 4.974, 9.336], [9.545, 6.406, 2.52], [7.157, 5.252, 10.046], [7.366, 9.697, 7.104], [7.833, 2.961, 2.315], [0.714, 5.98, 0.554], [3.363, 10.496, 8.034], [4.597, 5.299, 0.994], [5.099, 9.379, 2.118], [2.85, 7.402, 2.299], [8.157, 6.584, 7.716], [3.844, 6.198, 4.807], [7.179, 7.784, 9.775], [3.241, 2.595, 8.836], [4.015, 1.946, 2.414], [0.799, 10.098, 5.072], [9.42, 8.303, 4.94], [2.03, 8.048, 9.504], [8.554, 10.166, 9.785], [5.731, 10.264, 9.521], [9.323, 0.906, 4.265], [1.014, 1.767, 4.189], [9.155, 4.554, 0.538], [0.555, 2.345, 9.396], [4.903, 9.471, 5.932], [0.964, 6.781, 4.653], [2.426, 8.66, 6.4], [5.008, 4.744, 8.678], [8.437, 2.143, 9.656], [1.206, 4.765, 3.125], [0.009, 2.94, 1.828], [9.865, 7.739, 9.992], [8.277, 8.492, 1.425], [1.397, 1.52, 6.946], [8.388, 3.993, 7.236], [0.445, 4.143, 6.24], [4.708, 7.837, 8.229], [2.362, 3.333, 0.705], [9.526, 0.263, 1.765], [5.915, 7.598, 3.804], [6.039, 1.762, 8.131]], "Sc": [[5.924, 5.493, 4.831], [8.799, 10.187, 5.757], [8.47, 6.575, 0.511], [0.939, 6.839, 2.475], [2.175, 0.921, 9.348], [6.591, 9.211, 0.389], [3.828, 4.121, 10.237], [5.508, 10.686, 7.493], [4.207, 7.614, 6.274], [9.531, 4.278, 2.723], [4.708, 3.183, 7.386], [9.84, 0.797, 8.777]], "Zr": [[9.269, 5.379, 6.215], [6.39, 4.293, 1.421], [3.562, 0.109, 1.985], [3.738, 8.958, 9.579], [1.981, 2.825, 2.643], [1.548, 3.565, 7.897], [2.183, 5.104, 4.996], [0.501, 3.948, 0.138], [8.527, 8.51, 8.361]]}}, "run_times": ["melt and quench on the learned potential PET-MAD-S 1.6 (with VASP's single points, to correct its pressure), 6 runs (96 to 101 atoms): 6,217 to 8,061 s each on 4 vCPUs (AMD EPYC, Intel Xeon).", "r²SCAN+rVV10 relaxation in VASP, 6 runs (96 to 101 atoms): 359 to 2,119 s each on 16 vCPUs (AMD EPYC, Intel Xeon).", "r²SCAN response to a field in VASP, 4 runs (96 to 101 atoms): 1,337 to 3,682 s each on 16 vCPUs (AMD EPYC, Intel Xeon).", "r²SCAN+rVV10 force constants in VASP, 4 runs (96 to 101 atoms): 805 to 1,584 s each on 16 vCPUs (AMD EPYC, Intel Xeon).", "r²SCAN+rVV10 elastic constants in VASP, 6 runs (96 to 101 atoms): 1,259 to 3,743 s each on 16 vCPUs (AMD EPYC, Intel Xeon).", "HSE06 levels in VASP, 4 runs (96 to 101 atoms): 298 to 375 s each on 16 vCPUs (AMD EPYC, Intel Xeon).", "r²SCAN optical spectrum in VASP, 4 runs (96 to 101 atoms): 698 to 1,335 s each on 16 vCPUs (AMD EPYC, Intel Xeon)."]}